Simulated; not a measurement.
{"formula": "Cs2TiI4F2", "space_group": "C2/m", "property": "effective masses", "method": {"name": "r²SCAN+rVV10 without spin–orbit coupling or phonons, as the bare bands' conductivity masses, averaged over each edge's carriers at 300 K", "program": "The DFT code and BoltzTraP2 26.3.1"}, "notes": ["A carrier's mass is the harmonic mean over directions.", "The distance to the next band is the least at one k-point, among the states within 0.1 eV of the edge.", "Spin–orbit coupling on its heavy atoms can change the masses markedly.", "Values are capped at 50 mₑ. A heavier mass is only rough, and the interpolation's noise can make it far too light.", "Coordinates of k are in the reciprocal axes of the conventional cell."], "caution": "Some of these results are doubtful; see the notes after them.", "structure": {"cell": {"a": 12.815, "b": 8.092, "c": 6.416, "beta": 105.74}, "sites": [["Cs", "4i", 0.3203, 0, 0.6463], ["Ti", "2a", 0, 0, 0], ["I", "8j", 0.0947, 0.2454, 0.8098], ["F", "4i", 0.1194, 0, 0.2349]], "relaxed_in": "r²SCAN+rVV10", "starting_structure": "a calculated one from the Alexandria database"}, "values": {"electron_mass_mₑ": 3.3, "electron_masses_by_direction_mₑ": {"along b": 1.2, "at 7° from a": 17, "at 7° from the normal to the ab plane": "over 50"}, "electron_density_of_states_mass_mₑ": 5.9, "effective_density_of_conduction_states_at_300_K_per_cm3": 3.6e+20, "conduction_bottom_at": "zone-boundary point k = (1, 0, −0.5)", "distance_to_the_next_conduction_band_eV": 0.72, "hole_mass_mₑ": 1.7, "hole_masses_by_direction_mₑ": {"at 15° from [101]": 1.1, "at 23° from [10−1]": 2.2, "along b": 2.6}, "hole_density_of_states_mass_mₑ": 1.8, "effective_density_of_valence_states_at_300_K_per_cm3": 6.2e+19, "valence_top_at": "zone-boundary point k = (0, 0, 0.5)", "distance_to_the_next_valence_band_eV": 0.17}, "ground_state": {"method": "r²SCAN+rVV10", "program": "dft", "energy_above_hull_meV_per_atom": 69, "magnetic_order": "none"}, "notes_on_the_results": {"notes": ["Electrons, whose edge lies at the zone-boundary point k = (1, 0, −0.5): 1.18 mₑ along b, 17.4 at 7° from a and 130 at 7° from the normal to the ab plane, with a harmonic mean of 3.28. Their density-of-states mass, with all bands and valleys, is 5.91 mₑ. At the edge's own wavevector, the next band lies 0.88 eV higher. Among the states within 0.1 eV of the edge, that vertical distance falls to about 0.72 eV.", "The gap of these bands, 0.96 eV, is well under HSE06's with spin–orbit coupling, 1.73, so their edges may be other states than the real ones, or have other shapes.", "The remaining notes are on the crystal's structure and ground state.", "At its size, the gap in r²SCAN+rVV10 is typically 20 to 40% too narrow, by our tests, and can be under half the real one."], "on_the_method": {"known_error": "We have no test on bands as narrow as its electrons', whose masses depend strongly on the functional, and whose real carriers often hop as small polarons."}}, "run_times": {"this_property": ["r²SCAN+rVV10 single point with band energies, 5 runs (9 atoms, 64 k-points): from 6 s (bands at 54 k-points) to 10 s (bands at 320 k-points) on 16 vCPUs (AMD EPYC), summing to 44 s.", "BoltzTraP2, band interpolation and Boltzmann transport (9 atoms, 5 bands, 559 irreducible k-points): 5 s on 4 vCPUs (Intel Xeon).", "Together these used 12 vCPU-minutes."]}}